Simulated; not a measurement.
{"formula": "CsHgBr2F", "space_group": "P2_1/m", "property": "spin–orbit splittings at the band edges", "method": {"name": "r²SCAN with spin–orbit coupling", "program": "dft", "known_error": "In our tests on 11 semiconductors with no atom heavier than tellurium, r²SCAN's split-off energies were typically 5% under the measured ones (in Carrier and Wei, arXiv:cond-mat/0403409), while its gaps are usually too narrow, and its spin splittings have had only one test against measurement (Sakano et al., arXiv:1205.3005)."}, "notes": ["The bands, and so the gap, were made self-consistent with spin–orbit coupling, with no atom moved.", "The crystal has an inversion, which with time reversal keeps every level twofold, so no band's spins are split.", "The remaining notes are on the crystal's structure and ground state.", "The gap of a halide in r²SCAN+rVV10 is typically 25 to 35% too narrow, by our tests."], "caution": "The crystal's structure or ground state is in some doubt; see the notes after the results.", "structure": {"cell": {"a": 7.562, "b": 4.749, "c": 8.557, "beta": 103.81}, "sites": [["Cs", "2e", 0.1113, 0.25, 0.3225], ["Hg", "2e", 0.3911, 0.25, 0.7923], ["Br", "2e", 0.6141, 0.25, 0.3906], ["Br", "2e", 0.7143, 0.25, 0.9612], ["F", "2e", 0.1048, 0.25, 0.6988]], "relaxed_in": "r²SCAN+rVV10", "starting_structure": "a calculated one from the Alexandria database"}, "values": {"r²SCAN_gap_without_the_coupling_eV": 2.47, "r²SCAN_gap_with_the_coupling_eV": 2.43, "valence_top_at": "Γ", "conduction_bottom_at": "Γ", "valence_spin_splitting_meV": 0, "valence_spin_splitting_coefficient_α_eV_Å": 0, "conduction_spin_splitting_meV": 0, "conduction_spin_splitting_coefficient_α_eV_Å": 0}, "ground_state": {"method": "r²SCAN+rVV10", "program": "dft", "energy_above_hull_meV_per_atom": 10, "magnetic_order": "none"}, "notes_on_the_results": {"notes": ["Without the coupling, neither edge is a threefold level that lies clear of the other bands, so no split-off energy is given.", "The remaining notes are on the crystal's structure and ground state.", "The crystal's relaxation moved far from the starting structure.", "The crystal's strongest bonds, judged by their lengths, formed layers before its relaxation, and now form a three-dimensional network."]}, "run_times": {"this_property": ["r²SCAN single point, 2 runs (10 atoms): 8 s (32 k-points) and 16 s (140 k-points) on 4 vCPUs (Intel Xeon).", "r²SCAN single point with band energies (10 atoms, 32 k-points, bands at 92 k-points): 8 s on 16 vCPUs (AMD EPYC).", "r²SCAN single point with band energies (10 atoms, 32 k-points, bands at 21 k-points): 11 s on 4 vCPUs (Intel Xeon).", "r²SCAN+SOC single point with band energies (10 atoms, 32 k-points, with a search for the band edges over many further k-points): 8 s on 16 vCPUs (AMD EPYC).", "Together these used 6.6 vCPU-minutes."]}}